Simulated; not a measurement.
{"formula": "Ba3InS4Cl", "space_group": "I4/mcm", "property": "the gap and the moments in a hybrid functional", "method": {"name": "a hybrid functional, starting from the crystal as relaxed in r²SCAN+rVV10", "program": "dft", "settings": {"hybrid": "r2SCANh"}, "run_in": "r²SCANh", "as_run": ["The DFT code calculated the crystal as relaxed in r²SCAN+rVV10, with no atom moved, in r²SCANh, which has 10% exact exchange at every range, with the rest of exchange and correlation from r²SCAN."], "in_general": "Bands and any moments are made self-consistent in the hybrid from the ground state's magnetic order, with atoms held and without spin–orbit coupling. The less a crystal screens, the more exact exchange it needs. In our tests against 125 nonmagnetic solids' measured gaps, HSE06 was mostly nearer where PBE0 gave under 5 eV, which averaged 0.5 too wide. PBE0 was nearer above. Beyond 6.5 eV both fell short. The DFT code gives the levels and the moments, and our own scripts find the band edges among them."}, "notes": ["The DFT code calculated the crystal as relaxed in r²SCAN+rVV10, with no atom moved, in r²SCANh, which has 10% exact exchange at every range, with the rest of exchange and correlation from r²SCAN."], "structure": {"cell": {"a": 8.335, "c": 14.435}, "sites": [["Ba", "4a", 0, 0, 0.25], ["Ba", "8h", 0.1533, 0.6533, 0], ["In", "4b", 0, 0.5, 0.25], ["S", "16l", 0.1597, 0.6597, 0.3574], ["Cl", "4c", 0, 0, 0]], "relaxed_in": "r²SCAN+rVV10", "starting_structure": "a measured one from the Crystallography Open Database"}, "values": {"band_gap_by_r²SCANh_in_eV": 3.91}, "notes_on_the_results": {"notes": ["Band gap (r²SCANh): 3.91 eV, indirect, from Γ to the zone-boundary point k = (0, 0, 1). The least direct gap is 4.03 eV, at the zone-boundary point k = (0, 0, 1). r²SCAN+rVV10's own gap is 3.26 eV, and its least direct gap is 3.37 eV. Here k is in the reciprocal axes of the conventional cell."]}, "run_times": {"this_calculation": ["r²SCANh single point with band energies (18 atoms, 16 k-points, bands at 4 k-points): 50 s on 16 vCPUs (Intel Xeon)."]}}